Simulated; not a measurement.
{"formula": "Ga2AsP", "space_group": "P-4m2", "property": "point defect", "of": {"defect": "interstitial As"}, "method": {"name": "HSE06 supercell at one k-point, with the atoms held where r²SCAN left them after a search in PBEsol, and corrected for its size", "program": "VASP 6.6.1, with our DFT code for the band gap and the permittivities, and pydefect 0.10.1 for the correction", "known_error": "This sort of defect wasn't checked systematically, but donors' levels deeper than 0.1 eV were 0.3 eV from measured ones on average, and anion vacancies' 0.5 eV."}, "notes": ["Each charge's spin was chosen in PBEsol, at a k-point that splits degenerate levels, so a higher one may be the true one. Only its likeliest places were calculated, so a lower one may have been missed. Only the nearest neighbours are listed, so longer bonds may be left out.", "The remaining notes are on the crystal's structure and ground state.", "The gap in r²SCAN is typically 20 to 30% too narrow, by our tests."], "caution": "Some of these results are doubtful; see the notes after them.", "values": {"host_band_gap_eV": 1.89, "stable_charges": [1, 0, -1], "transition_levels": [{"charges": "+1/0", "above_valence_band_eV": 0.87, "below_conduction_band_eV": 1.02}, {"charges": "0/-1", "above_valence_band_eV": 1.0, "below_conduction_band_eV": 0.89}]}, "structure": {"cell": {"a": 3.929, "c": 5.559}, "sites": [["Ga", "2g", 0, 0.5, 0.2585], ["As", "1a", 0, 0, 0], ["P", "1c", 0.5, 0.5, 0.5]], "relaxed_in": "r²SCAN", "starting_structure": "an ordered model of a disordered alloy, made by putting other elements into a structure from the Materials Project or the Crystallography Open Database and relaxing it with the learned potential PET-OMat"}, "ground_state": {"method": "r²SCAN", "program": "our DFT code", "energy_above_hull_meV_per_atom": 8, "magnetic_order": "none"}, "notes_on_the_results": {"notes": ["Charges from +3 to −3 were calculated, in a supercell of 48 atoms whose images lie 10.4 Å apart. There, at one mean-value k-point, away from Γ, VASP relaxed 60 defect structures with PBEsol, and then, with r²SCAN, the best at each charge that the defect held. A relaxation stops, often at its first step in the second functional, once it is predicted to gain under 4 meV more in the first or 8 meV in the second, and that gain is counted. One that runs out of steps may have up to 50 meV left. The size correction (after Kumagai and Oba) uses a static permittivity of 12.3.", "VASP then ran HSE06 on eight of the defect's structures and on the perfect cell, with the atoms held. Those are the states that were stable in r²SCAN or might become so, and the hybrid hasn't tested any other charge. The valence-band top is the perfect cell's highest level, moved by r²SCAN's step from its k-point to the true top, and the gap of 1.9 eV is HSE06's by our DFT code.", "As the Fermi level rises through the gap, the defect's charge goes from +1 to 0, then −1. (+1/0) lies 0.87 eV above the valence-band top and 1.02 eV below the conduction-band bottom. (0/−1) lies 1.00 eV above the valence-band top and 0.89 eV below the conduction-band bottom.", "Counting from the valence-band top, the study from r²SCAN's energies, in the same gap, has (+1/0) at 0.67 eV; (0/−1) at 0.96 eV.", "At a charge of −1, it has 4 Ga at 2.39 to 2.44 Å, and one P atom has moved 3.8 Å away from it. At a charge of 0, with one unpaired electron and 63% of the atoms' spin on two P, it has 4 Ga at 2.39 to 2.44 Å, and one P atom has moved 3.7 Å away from it. At a charge of +1, it has 4 Ga at 2.43 to 2.46 Å, and one P atom has moved 3.2 Å away from it.", "Where this defect's charge is +2 or −1, an atom has left its site, or a carrier lies some way off, so the defect has no clear centre. The size correction's point charge is then put at whichever of several places, among the defect's parts, makes the correction largest. One point charge describes so extended a defect only roughly, so those energies and their levels are less sure.", "At charges of +3, +1, −1 and −3, 14 of the structures began with this As exchanged with a nearby P. Low-lying results were relaxed at neighbouring charges too. The promising ones were relaxed with r²SCAN too, and were to count only where they lay over 0.05 eV below the best other structure. In VASP's runs with r²SCAN, those led to a lower structure than the rest of the search did, by 0.28 eV at +2, 0.19 eV at +1, 0.29 eV at 0 and 0.29 eV at −1. At +2, +1, 0 and −1 the hybrid was run both on the best of those structures and on the best other one, and took the lower by its own energies. At +2, +1, 0 and −1 this As has taken the place of one P, and lies 0.06 to 0.16 Å from that site. So the defect is there really As on P's site, with an interstitial P 2.43 to 3.94 Å away. At +1 that P has 1 Ga at 2.22 Å and 2 As at 2.30 Å. At 0 that P is bonded to one of the host's P, at 2.09 Å. At −1 that P is bonded to one of the host's P, at 2.14 Å. No barrier between the forms was calculated, so a higher one may persist, with other levels. The distortions that might trap a carrier at −1 were sought only on the As and the atoms nearest it, which needn't include the displaced P. Once this As has the site of one P, and that atom lies about 4.3 Å away or more, the two are taken as separate defects, and aren't counted here. Those may together cost less.", "The charge 0 is stable by only 0.07 eV, which is within this method's error, so it may not be stable at all.", "Another form of this crystal is 4 meV per atom lower, so this one may be unstable to a distortion that this supercell can't hold."]}, "run_times": {"this_property": ["Our DFT code, r²SCAN single point (4 atoms, 96 k-points): 5 s on 4 vCPUs (AMD EPYC).", "Our DFT code, HSE06 single point with band energies (4 atoms, 108 k-points, bands at 1 k-point): 13 s on 16 vCPUs (AMD EPYC).", "Our DFT code, r²SCAN single point with band energies (4 atoms, 216 k-points, bands at 4 k-points): 7 s on 4 vCPUs (AMD EPYC).", "Our DFT code, r²SCAN DFPT Γ-point phonons, permittivity and Born charges with their ground state (4 atoms, 245 k-points, 1,183-point k-mesh for the density and further k-points of its own for the field's response): 41 s on 4 vCPUs (AMD EPYC).", "pydefect, finite-size charge corrections, 73 runs: 2 to 5 s each on 4 vCPUs, summing to 3.1 min.", "Its runs, timed or not, include those on the perfect crystal, and the semilocal search for the defect's structures."]}}